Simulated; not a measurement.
{"step": "cyclo[CH2CHCHCH2CHCHCHCH]* → cyclo[CCH2CHCHCHCHCH2CH]* + H*", "face": "θ-CuAl₂(101)", "about": "Part of a network of reactions for the thermal atomic layer deposition of CuAl2 on itself. The slab was cut from the crystal at rev-vdW-DF2's lattice (a = 6.044, c = 4.870 Å), and is 6.3 Å thick, with its lowest 42% of atoms held and Al and Cu outermost. In rev-vdW-DF2 its surface energy is 20% above that of the lowest face that was tried, (001), at chemical potentials midway between those of the film's equilibria with its two neighbouring solids. In rev-vdW-DF2's tests of this slab with Cl, CO and an adatom, a finer k-mesh than the energies' moved an energy of adsorption by up to 0.03 eV (2.5%), a wider cell (where the site was the same) by 0.01 eV (1.1%), and more held layers by 0.11 eV (10.4%), where the percentages are of those energies' mean size. By rev-vdW-DF2's static energies this ending would take up more Al even at the film's Al-poor limit, so a lone fragment here binds to a face that would probably be partly covered. The film is taken to be this form of the crystal, though it may grow in another, or be amorphous.", "method": "Plane-wave PAW DFT in our DFT code. rev-vdW-DF2 made the structures and vibrations, from starts that learned potentials proposed, and r²SCAN+rVV10, optB88-vdW and RPBE are single points on those structures. optB88-vdW is close kin to rev-vdW-DF2, so their agreement shows little, and RPBE has no dispersion, so it binds large fragments too weakly. A star marks what is adsorbed. Each fragment is alone in its cell on a clean face, where a film that grows is crowded and rough. Energies are electronic, with no zero-point energy unless they say so. The slab is Al48Cu24, with its lowest 30 atoms held, in a cell of 1.41 nm² by 22.5 Å, with a dipole correction. Its k-mesh is 2×2 shifted for structures and 3×3 shifted for energies, which are extrapolated from a Gaussian smearing of 0.2 eV. Each energy had a search for lower electronic states. rev-vdW-DF2's also tested for a magnet, and the other methods have spin only where it found one. Wavenumbers are with the slab held still, so by the reduced mass the stretch of a bond to one of its atoms is too low, by up to about half where that atom is much the lighter. Reactants and products are each at their lowest found, and apart, from runs that aren't among those timed here. Free molecules and solids were relaxed in rev-vdW-DF2 too, in cells and meshes of their own, and each method has one cutoff for them and the slab. Atoms count as bonded within 1.22 times the sum of their covalent radii plus 0.1 Å, and hollows of different stacking aren't told apart.", "search": "The learned potential PET-MAD began 18 scans and 40 guesses with the bonds half made, and refined the lowest, which it also tried at 24 other places. Another learned potential climbed from 32 copies of the lowest tops. DFT tried 3 of the lowest paths, and a lower one may exist. Moves between sites and conformers are taken to be faster than the step. One calculator jumped between all these structures, which is the likely cause of any warning on its trajectory's energy.", "known_errors": ["Against 15 barriers of small molecules on Ru, Rh, Ir and NiAl, derived from measurements (three are those of functionals that match molecular beams, one of them RPBE), the mean absolute error was 0.41 eV (46% of the mean size) in rev-vdW-DF2, 0.50 (55%) in r²SCAN+rVV10, 0.35 (39%) in optB88-vdW and 0.16 (18%) in RPBE. On average rev-vdW-DF2 put the 7 from the gas 0.56 eV (77%) too low, the 5 splittings on the surface 0.29 eV (31%) too low and the 3 recombinations 0.28 eV (22%) too high. In rev-vdW-DF2, 29 differences between them of over 0.2 eV (0.87 on average) were 58% off, and 86% had the right sign. So rev-vdW-DF2 missed our pass mark (0.2 eV and 25%, with differences under 50% off and 85% right in sign). RPBE met it. Trends between faces are barely tested. No measured case had a halogen, a precursor or a large ligand, or was on Mo or a silicide.", "A random 162 steps were searched again on PET-MAD alone, about three times as hard and from another seed. In rev-vdW-DF2 its top was over 0.1 eV lower (about 14% of a typical barrier) in 24, and that much higher in 11. Only 10 of the lower ones were converged saddles that lead to the products, and those were at most 0.5 eV lower.", "As a test of the program alone, VASP made r²SCAN+rVV10 single points on the same structures for 1099 steps of smaller fragments without spin. Its barriers differed from our DFT code's by a mean 0.004 eV (0.6% of their mean size), and by at most 0.03."], "outcome": "The top is a saddle that was converged on DFT's forces, with a negative curvature along its mode. DFT relaxations from its two sides gave the structures before and after it. Those could stop at 0.05 eV/Å, so either may be a shelf and no true minimum.", "top_above_the_reactants_eV": {"rev-vdW-DF2": 1.13, "r²SCAN+rVV10": 1.13, "optB88-vdW": 1.17, "RPBE": 1.3, "range": "0.17 eV, 14% of their mean size (0.04 eV without RPBE)"}, "top_above_the_free_molecule_eV": {"rev-vdW-DF2": 0.01, "r²SCAN+rVV10": -0.16, "optB88-vdW": 0.11, "RPBE": 1.61, "range": "1.77 eV, 375% of their mean size (0.27 eV without RPBE)", "signs": "differ"}, "reaction_energy_eV": {"rev-vdW-DF2": -0.01, "r²SCAN+rVV10": -0.13, "optB88-vdW": -0.03, "RPBE": 0.13, "range": "0.26 eV, of values near zero (0.12 eV without RPBE)", "signs": "differ, but only by RPBE's"}, "rates": {"about": "By transition-state theory, at kT/h over the highest in free energy of the top and the two sides, with no tunnelling, diffusion or count of equivalent paths. Where two fragments meet, a constant is per site, and is to be multiplied by both coverages. The adsorbate's atoms vibrate harmonically on a rigid slab, with imaginary modes and those under 50 cm⁻¹ raised to that, which understates the entropy of what is loosely bound.", "°C": [200, 300, 400], "forward": {"rev-vdW-DF2_zero_point_change_to_the_top_eV": -0.2, "rev-vdW-DF2_prefactor_over_the_top_at_300_°C_per_s": "3.7e+12", "log10_rate_constant_per_s": {"rev-vdW-DF2": [2.6, 4.4, 5.7], "r²SCAN+rVV10": [2.5, 4.3, 5.6], "optB88-vdW": [2.1, 4.0, 5.3], "RPBE": [0.7, 2.8, 4.3], "range": [1.9, 1.6, 1.4], "range_without_RPBE": [0.5, 0.4, 0.4]}}, "backward": {"rev-vdW-DF2_zero_point_change_to_the_top_eV": -0.06, "rev-vdW-DF2_prefactor_over_the_top_at_300_°C_per_s": "1.1e+13", "log10_rate_constant_per_s": {"rev-vdW-DF2": [1.5, 3.6, 5.0], "r²SCAN+rVV10": [0.1, 2.4, 4.1], "optB88-vdW": [0.8, 3.0, 4.6], "RPBE": [1.1, 3.2, 4.7], "range": [1.4, 1.2, 0.9], "range_without_RPBE": [1.4, 1.2, 0.9]}}, "from_the_gas": {"about": "Of an ideal gas that is trapped at every collision, and then either leaves or takes this step, on 15 sites a nm².", "collisions_per_site_and_s_at_10_Pa": [7800.0, 7100.0, 6600.0], "log10_chance_per_collision": {"rev-vdW-DF2": [-4.7, -4.8, -4.9], "r²SCAN+rVV10": [-2.8, -3.3, -3.7], "optB88-vdW": [-5.7, -5.7, -5.7], "RPBE": [-21.7, -18.9, -16.9], "range": [18.9, 15.6, 13.2], "range_without_RPBE": [2.9, 2.4, 2.0]}}}, "in_rev-vdW-DF2": {"apart": {"cyclo[CH2CHCHCH2CHCHCHCH]*": "C to 1 Al (×2); C to 1 Cu (×2)", "cyclo[CCH2CHCHCHCHCH2CH]*": "C to 1 Al and 1 Cu; C to 1 Cu; C to 1 Al (×2)", "H*": "H to 1 Al and 1 Cu"}, "along_the_path": {"before": {"eV_against_the_top_on_the_structures_mesh": -1.14, "parting_C10–H11_Å": 1.1, "bonded": "C to 1 Al (×2); C to 1 Cu (×2)"}, "top": {"eV_against_the_top_on_the_structures_mesh": 0.0, "parting_C10–H11_Å": 1.67, "bonded": "C to 1 Al (×2); C to 1 Al and 1 Cu; H to 1 Al; C to 1 Cu"}, "after": {"eV_against_the_top_on_the_structures_mesh": -0.73, "parting_C10–H11_Å": 3.06, "bonded": "C to 1 Al (×2); C to 1 Al and 1 Cu; H to 1 Al and 1 Cu; C to 1 Cu"}}, "at_the_top": {"bonds_to_the_slab_Å": {"C5–Al(s)": [2.07], "C10–Cu(s)": [2.1], "C10–Al(s)": [2.16], "H11–Al(s)": [1.8], "C12–Cu(s)": [2.23], "C17–Al(s)": [2.1]}, "own_bonds_Å": {"C1–C3": 1.39, "C3–C5": 1.48, "C5–C7": 1.54, "C7–C10": 1.52, "C10–C12": 1.39, "C12–C14": 1.51, "C1–C17": 1.48, "C14–C17": 1.54}, "bader_charge_e": -2.09, "bader_charges_e": {"C1": -0.16, "C3": -0.13, "C5": -0.53, "C7": 0.04, "C10": -0.53, "C12": -0.15, "C14": 0.05, "C17": -0.52}, "work_function_eV": {"clean": 4.6, "with_it": 4.12}, "d_band_centre_of_the_bonded_atoms_when_clean_eV": -3.3, "largest_move_of_a_slab_atom_Å": 0.68, "wavenumbers_cm-1": "1178i 105 115 147 198 212 231 289 313 325 366 449 523 549 578 628 684 724 742 761 782 826 838 890 920 946 952 1003 1012 1048 1108 1167 1181 1216 1237 1266 1273 1297 1319 1342 1398 1411 1429 1441 1503 2878 2890 2915 2922 2929 2943 2958 2977 3000", "structure_Å": "C1 0.00 0.00 1.97; H2 0.62 0.90 2.07; C3 0.76 -1.16 1.96; H4 1.83 -0.94 2.05; C5 0.56 -2.62 1.82; H6 1.36 -3.13 2.37; C7 -0.78 -3.34 2.08; H8 -1.11 -3.15 3.12; H9 -0.59 -4.43 2.01; C10 -1.90 -2.97 1.13; H11 -2.97 -4.21 0.88; C12 -2.64 -1.81 1.35; H13 -3.61 -1.73 0.84; C14 -2.40 -0.79 2.43; H15 -2.00 -1.27 3.35; H16 -3.37 -0.33 2.70; C17 -1.44 0.33 1.98; H18 -1.58 1.23 2.60; Al(s) 0.95 -2.98 -0.18; Al(s) -2.14 -4.06 -0.71; Cu(s) -1.36 -1.73 -0.47; Al(s) -2.15 0.90 0.09"}}, "notes": ["In RPBE the reactant lies above the free molecule at this structure, so that method's rates here mean little.", "No barrier was sought between the gas and its adsorbed state."], "doubts": ["Some of these results are doubtful; see the notes after them."], "notes_on_the_results": {"doubts": ["cyclo[CH2CHCHCH2CHCHCHCH]* moves an atom of the slab by 0.83 Å, so it doesn't simply lie on the face as that was cut.", "cyclo[CCH2CHCHCHCHCH2CH]* moves an atom of the slab by 0.84 Å, so it doesn't simply lie on the face as that was cut."]}, "run_times": ["a search for a fragment's poses with the learned potential PET-MAD (90 atoms): 618 s on 16 vCPUs (Intel Xeon).", "a search for a step's saddles with the learned potential PET-MAD (90 atoms): 507 s on 16 vCPUs (AMD EPYC).", "rev-vdW-DF2 search for a saddle and its ends in our DFT code, with the learned potential PET-MAD choosing the steps (90 atoms): 564 s on 16 vCPUs (AMD EPYC).", "rev-vdW-DF2 relaxation of a slab in our DFT code (72 atoms): 53 s on 16 vCPUs (Intel Xeon).", "rev-vdW-DF2 single point on a slab in our DFT code, with a search for lower electronic states, 3 runs (72 to 90 atoms): 18 to 276 s each on 16 vCPUs (AMD EPYC, Intel Xeon).", "r²SCAN+rVV10 single point on a slab in our DFT code, with a search for lower electronic states, 2 runs (72 to 90 atoms): 134 to 152 s each on 16 vCPUs (AMD EPYC, Intel Xeon).", "optB88-vdW single point on a slab in our DFT code, with a search for lower electronic states, 2 runs (72 to 90 atoms): 28 to 78 s each on 16 vCPUs (AMD EPYC, Intel Xeon).", "RPBE single point on a slab in our DFT code, with a search for lower electronic states, 2 runs (72 to 90 atoms): 21 to 48 s each on 16 vCPUs (AMD EPYC, Intel Xeon).", "searches for saddles and their ends with a learned potential, and not DFT (90 atoms): 16 s on one shared H100.", "rev-vdW-DF2 force constants of an adsorbate by finite differences in our DFT code, 3 runs (90 atoms): 448 to 750 s each on 16 vCPUs (AMD EPYC, Intel Xeon)."]}